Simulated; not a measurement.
{"formula": "Co2PdSe4", "space_group": "C2/m", "property": "magnetic ground state among collinear orders", "method": {"name": "r²SCAN", "program": "dft", "known_error": "On metals of V to Ni other than oxides and halides in our tests, it told rightly whether a magnet has a net moment or is an antiferromagnet in 82 of 96, made strong magnets' net moments 14% too large on average, and gave moments to 13 of 22 that have no magnetic order. Its competing phases and elements may have used any of our builds. Put on one zero, their energies agreed within 0.13 meV per atom in nine of ten, but about one magnetic run in fifty ended in another state."}, "caution": "Some of these results are doubtful; see the notes after them.", "structure": {"cell": {"a": 12.763, "b": 3.562, "c": 6.139, "beta": 117.26}, "sites": [["Co", "4i", 0.2594, 0, 0.2766], ["Pd", "2a", 0, 0, 0], ["Se", "4i", 0.1347, 0, 0.469], ["Se", "4i", 0.3525, 0, 0.0116]], "relaxed_in": "r²SCAN", "starting_structure": "a calculated one from the Alexandria database"}, "values": {"magnetic_order": "none", "kind_of_order_is_decided_in_this_method": true, "net_moment_μB_per_formula_unit": 0.0}, "ground_state": {"method": "r²SCAN", "program": "dft", "energy_above_hull_meV_per_atom": 52}, "notes_on_the_results": {"notes": ["Another structure of this formula, one from Alexandria in space group Fd-3m, lies 44 meV per atom below the crystal.", "No lower state came from starting with parallel or opposed spins."]}}